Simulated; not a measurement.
{"formula": "Sr2ScAu4Ga3", "space_group": "P-4m2", "property": "electric field gradients and quadrupole couplings", "method": {"name": "r²SCAN", "program": "dft", "known_error": "These runs use's own PAW data, which differ from the ground state's."}, "notes": ["The gradients are for atoms at rest. Vzz is the tensor's principal value of largest size. A coupling is the size of eQVzz/h, for the isotope's tabulated quadrupole moment Q (Stone, IAEA, INDC(NDS)-0833, 2021). A site's number counts its element's sites in the structure's order.", "Spin–orbit coupling is left out, which can move the gradients at and beside Au. In our tests it moved some heavy elements' by next to nothing, and Bi's in Bi₂Se₃ by over half."], "caution": "Some of these results are doubtful; see the notes after them.", "values": {"sites": {"Sr": {"Vzz_1e21_V_per_m2": 2.31, "asymmetry": 0.48, "isotope": "87Sr", "quadrupole_coupling_size_MHz": 17.0, "highest_NQR_line_MHz": 2.78}, "Sc": {"Vzz_1e21_V_per_m2": 2.32, "asymmetry": 0.0, "isotope": "45Sc", "quadrupole_coupling_size_MHz": 12.4, "highest_NQR_line_MHz": 2.65}, "Au1": {"Vzz_1e21_V_per_m2": 7.7, "asymmetry": 0.0, "Vzz_axis": "along c", "isotope": "197Au", "quadrupole_coupling_size_MHz": 102, "highest_NQR_line_MHz": 50.9}, "Au2": {"Vzz_1e21_V_per_m2": 7.42, "asymmetry": 0.0, "Vzz_axis": "along c", "isotope": "197Au", "quadrupole_coupling_size_MHz": 98.2, "highest_NQR_line_MHz": 49.1}, "Au3": {"Vzz_1e21_V_per_m2": 26.8, "asymmetry": 0.14, "Vzz_axis": "at right angles to c", "isotope": "197Au", "quadrupole_coupling_size_MHz": 354, "highest_NQR_line_MHz": 178}, "Ga1": {"Vzz_1e21_V_per_m2": 2.98, "asymmetry": 0.0, "isotope": "69Ga", "quadrupole_coupling_size_MHz": 12.3, "highest_NQR_line_MHz": 6.16}, "Ga2": {"Vzz_1e21_V_per_m2": -1.32, "asymmetry": 0.33, "isotope": "69Ga", "quadrupole_coupling_size_MHz": 5.48, "highest_NQR_line_MHz": 2.79}}}, "structure": {"cell": {"a": 4.482, "c": 11.006}, "sites": [["Sr", "2g", 0, 0.5, 0.2656], ["Sc", "1a", 0, 0, 0], ["Au", "1c", 0.5, 0.5, 0.5], ["Au", "1d", 0, 0, 0.5], ["Au", "2g", 0, 0.5, 0.8547], ["Ga", "1b", 0.5, 0.5, 0], ["Ga", "2g", 0, 0.5, 0.6229]], "relaxed_in": "r²SCAN", "starting_structure": "a calculated one from the Alexandria database"}, "ground_state": {"method": "r²SCAN", "program": "dft", "energy_above_hull_meV_per_atom": 93, "magnetic_order": "none"}, "notes_on_the_results": {"notes": ["By Löwdin's projections in the DFT code, Au1's d orbitals hold 9.61 electrons, and dxy + dx²−y² − (dxz + dyz)/2 − dz² is +0.01, with z along the axis of Vzz; Au2's d orbitals hold 9.61 electrons, and dxy + dx²−y² − (dxz + dyz)/2 − dz² is 0.00, with z along the axis of Vzz; Au3's d orbitals hold 9.56 electrons, and dxy + dx²−y² − (dxz + dyz)/2 − dz² is +0.01, with z along the axis of Vzz. These counts move charge from anions to cations, so they compare only between sites with like neighbours, and to about 0.03 electron. A positive imbalance makes Vzz more positive, but uneven p orbitals, which aren't counted, often outweigh it.", "The gradient at Au1, Au2 and Au3 is less sure than the known error says. Those of linear gold(I) were 11 to 38% too small, and those of square-planar gold(III) up to 1.9 mm/s off, most of all where the measured one is near zero.", "At Sr, Sc, Ga1 and Ga2, a coarser mesh of k-points may change the gradient by up to a quarter, or by 0.04 × 10²¹ V/m² where it is small."]}, "run_times": {"this_property": ["r²SCAN single point with electric field gradients (10 atoms, 1,690 k-points): 84 s on 4 vCPUs (Intel Xeon).", "r²SCAN single point with electric field gradients on a coarser k-mesh as a check (10 atoms, 784 k-points): 1.8 min on 4 vCPUs (Intel Xeon).", "r²SCAN single point (10 atoms, 384 k-points): 86 s on 4 vCPUs (Intel Xeon).", "Together these used 19 vCPU-minutes."]}}